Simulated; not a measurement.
{"film": "amorphous In–Zn oxide (In:Zn = 2:1)", "defect": "an oxygen vacancy", "method": "Plane-wave PAW DFT in VASP 6.6.1, with the potentials In_d, Ga_d_GW, Zn, O and H, at 450 eV, in a periodic amorphous cell of about 72 metal atoms, made self-consistent at the one k-point (¼, ¼, ¼). Each run begins with a rough one in PBEsol, which in a charged cell gives a BRMIX warning, as it starts from neutral atoms. Every run is a single point at a structure that r²SCAN relaxed in our DFT code, in a cell that a learned potential had quenched. A defect's structure is a minimum from a search about one site. It needn't be the lowest there, nor its charge the stable one. The cell has one defect for about 100 O, and a uniform background cancels any charge. Its O are matched to the perfect film's by the least movement, which also names any vacant site, and a distance from the defect is from the nearest of that site and its H. r²SCAN and LAK are meta-GGAs, and HSE06 is a screened hybrid. A shift is a core electron's binding energy, as XPS sees it, less its element's mean in the perfect cell. An initial-state shift has no hole, and is that of the depth of r²SCAN's 1s level, for the metals too. A shift with the hole comes from the cost in total energy of taking an electron from one atom's O 1s, In 3d, Ga 2p or Zn 2p shell and out of the cell, while the valence electrons relax, without spin, and the atoms and the other core electrons are held. That cost less the 1s level's depth is set against its mean over eight O, or two atoms of that metal, drawn at random from the perfect cell, and the difference is added to the initial-state shift. A defect's cell is aligned with the perfect one on the levels of the half of the atoms that lie furthest from the defect. The atoms described are any hydroxyl's O, the nearest metal to any H on metal and, where electrons are trapped, the nearby metal or pair of metals whose spheres gain most s electrons in r²SCAN. Beside an H, those must also match the metals that hold the electrons in our DFT code. If that leaves no O or no metal, the most changed one is added, which is that within 4 Å whose 1s level the defect moves most, up or down. In, Ga and Zn count as bonded to O within 2.65, 2.35 and 2.5 Å, and to H within 2.45, 2.2 and 2.25, and H to O within 1.3.", "film's_making": "The film is modelled by 8 cubic, periodic and stoichiometric cells of 168 atoms, with no surface and no hydrogen of their own. A learned potential cooled each from a melt, at 30 K/ps from 1,900 to 700 K, at no pressure. Most compositions were cooled more slowly, but those like this one then tend to crystallise. r²SCAN relaxed the cells to zero pressure, though a cube keeps a shear stress of about 1 GPa, and aged them: it put a vacancy (neutral, and +2) or a proton at each O, or a hydride beside each metal atom, relaxed, undid that and relaxed again, and kept any form that was over 0.04 eV lower with no O–O or metal–metal bond. A wider search can still find lower ones. A sputtered or ALD film isn't made so, and its structure may differ.", "known_errors": "An initial-state shift can have the wrong sign beside a defect: in our first 450 or so defects, r²SCAN's hole added 0.4 to 1.0 eV at a hydroxyl, and took 0.3 to 1.0 eV from a metal with trapped electrons, 0.2 ± 0.1 from a hydride's metal and 0.1 ± 0.2 from an O beside a vacancy. Beside a charged defect that was alone, with no free carriers, the shifts would be roughly 0.2 eV higher for each positive charge and lower for each negative one, which can be 100% of them, and that isn't added. The few drawn atoms leave the zero of the shifts with a hole unsure by about 0.04 eV, or 8% of a shift of 0.5 eV. In five defects' cells, a cutoff of 600 eV or four k-points moved r²SCAN's shifts by at most 0.01 eV, or 2% of their mean size. Between gases, such shifts were within about 5% of those of PySCF with all electrons, though each metal had only two or three gases. No larger cell was tried, and no second code has repeated a film.", "lab_check": "Against hydroxyls' measured O 1s shifts in eight crystalline hydroxides and oxyhydroxides, r²SCAN's were 14% (0.16 eV) off on average, mostly too small, which passes our bar of 25%. LAK's and HSE06's were 12% off. In amorphous InGaZnO₄, ZnGa₂O₄ and ZnAl₂O₄, seven separations of O 1s from a metal's line, less the same in that metal's own oxide, were 92% (0.23 eV) off in r²SCAN, which misses that bar, though the sources themselves scatter by 0.1 to 0.3 eV. The shifts of metal–metal bonds in GaSe and InSe had the right sign and were 33% too small, but are too few for a test. No shift at a vacancy or a hydride was checked.", "series": "XPS shifts: oxygen vacancies in amorphous In–Zn oxide (In:Zn = 2:1)", "cell": {"name": "cell 6, site 158", "atoms_with_no_defect": "In48 Zn24 O96", "side_Å": 13.01, "film's_density_g/cm³": 6.48}, "charge": "0", "metals_about_the_vacant_site_in_the_perfect_film": "In3", "atoms_within_4_Å_of_the_defect_or_described_below,_by_their_numbers_in_this_cell,_xyz_in_Å": "the vacant site: 0.00 0.00 0.00; In 3: 0.58 0.42 1.74; In 11: 1.75 0.43 -0.79; O 139: -1.36 -0.79 1.39; In 1: -2.12 -1.27 -0.55; O 131: -0.60 -2.34 -1.57; O 150: -0.94 2.07 1.80; Zn 51: 1.14 -2.74 -0.67; O 94: 1.00 0.73 -2.81; Zn 55: -0.35 -0.72 -2.98; O 134: -2.12 -0.01 -2.28; O 147: 2.45 -1.46 -1.53; O 137: 3.14 -0.19 0.82; O 143: 0.85 -3.00 1.20; In 15: -2.71 0.85 1.92; Zn 54: -1.58 3.12 0.22; O 152: 1.43 -0.81 3.22; O 111: 2.80 2.22 -1.17; O 78: -0.69 3.56 -1.47; In 45: -1.25 -3.28 1.90", "about_this_form": ["In r²SCAN this form's highest filled level lies 0.3 to 0.7 eV under the conduction edge. "], "atoms": [{"line": "O 1s of atom 139", "is": "the most changed O within 4 Å", "neighbours_(and_how_many_O_each_metal_has)": "In at 2.14 Å (5 O), In at 2.19 Å (5 O), In at 2.31 Å (4 O), In at 2.54 Å (6 O)", "from_the_defect_Å": 2.1, "in_the_perfect_film": "Zn at 2.16 Å (4 O), In at 2.26 Å (6 O), In at 2.32 Å (6 O), In at 2.32 Å (6 O)", "moved_from_there_Å": 0.88, "initial-state_shift_in_r²SCAN_eV": 0.47, "of_which_the_change_from_the_perfect_film_eV": 0.47, "shift_with_the_hole_eV": {"r²SCAN": 0.08, "LAK": 0.09, "HSE06": 0.09}}, {"line": "In 3d of atom 3", "is": "a metal with a share of the trapped electrons", "neighbours": "O at 2.11, 2.25, 2.31 and 2.43 Å; nearest metal In at 2.78 Å", "from_the_defect_Å": 1.88, "in_the_perfect_film": "O at 2.08, 2.09, 2.26, 2.26, 2.32 and 2.51 Å; nearest metal In at 3.26 Å", "moved_from_there_Å": 0.38, "s_electrons_gained_in_r²SCAN": 0.13, "initial-state_shift_in_r²SCAN_eV": 0.62, "of_which_the_change_from_the_perfect_film_eV": 0.31, "shift_with_the_hole_eV": {"r²SCAN": 0.0, "LAK": -0.03, "HSE06": -0.05}}, {"line": "In 3d of atom 11", "is": "a metal with a share of the trapped electrons", "neighbours": "O at 2.12, 2.15, 2.18 and 2.22 Å; nearest metal In at 2.78 Å", "from_the_defect_Å": 1.96, "in_the_perfect_film": "O at 2.09, 2.10, 2.10, 2.14 and 2.15 Å; nearest metal Zn at 3.25 Å", "moved_from_there_Å": 0.17, "s_electrons_gained_in_r²SCAN": 0.1, "initial-state_shift_in_r²SCAN_eV": 0.05, "of_which_the_change_from_the_perfect_film_eV": 0.41, "shift_with_the_hole_eV": {"r²SCAN": -0.52, "LAK": -0.59, "HSE06": -0.57}}], "other_atoms_within_4_Å": {"columns": "the atom (and its neighbours), its distance from the defect in Å, its initial-state shift in r²SCAN, and the change in that from the perfect film, in eV", "rows": ["In 1 (5 O) 2.54 0.31 0.15", "O 131 (In2Zn2) 2.88 0.35 0.21", "O 150 (In3Zn) 2.90 0.71 0.10", "Zn 51 (4 O) 3.05 -0.25 0.05", "O 94 (In3Zn, was In2Zn) 3.07 -0.01 0.08", "Zn 55 (4 O) 3.09 0.19 0.09", "O 134 (In3Zn) 3.12 -0.02 0.27", "O 147 (In2Zn2) 3.24 -0.07 -0.15", "O 137 (In3Zn, was In4) 3.25 -0.29 -0.21", "O 143 (In3Zn) 3.34 -0.21 -0.09", "In 15 (5 O, was 6 O) 3.43 0.43 0.23", "Zn 54 (4 O) 3.50 0.49 0.14", "O 152 (In3Zn) 3.62 -0.23 0.05", "O 111 (In4) 3.76 -0.03 -0.12", "O 78 (In2Zn2) 3.91 0.28 0.05", "In 45 (6 O) 3.99 0.51 0.34"]}, "initial-state_shifts_in_r²SCAN_of_the_cell's_95_O": {"mean_change_from_the_perfect_film_of_the_11_within_4_Å_eV": 0.06, "greatest_eV": {"here": 0.78, "at_the_same_sites_in_the_perfect_film": 0.66}, "number_over_+0.8_eV": {"here": 0, "at_the_same_sites_in_the_perfect_film": 0}}, "mean_seconds_for_one_hole_on_16_vCPUs,_with_the_last_two_starting_from_r²SCAN's_orbitals": {"the start in PBEsol": 231, "r²SCAN": 473, "LAK": 539, "HSE06": 2128}, "run_times": ["r²SCAN ground state, with core levels and field gradients, in VASP, 2 runs (167 to 168 atoms): 444 to 589 s each on 16 vCPUs (AMD EPYC, Intel Xeon).", "single points with a core hole in r²SCAN, then LAK, then HSE06, in VASP, 3 runs (167 atoms): 3,113 to 3,708 s each on 16 vCPUs (Intel Xeon).", "LAK ground state, with core levels and field gradients, in VASP (167 atoms): 548 s on 16 vCPUs (AMD EPYC).", "HSE06 ground state, with core levels and field gradients, in VASP (167 atoms): 1,830 s on 16 vCPUs (Intel Xeon)."]}